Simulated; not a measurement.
{"formula": "TaPdPt4", "space_group": "C2/m", "property": "Bader charges", "method": {"name": "r²SCAN, with Bader's analysis of the density", "program": "our DFT code", "known_error": "In our tests on over 100 crystals, our DFT code's and VASP's mean charges of an element differed by 0.01 e in the median, and by about 0.3 e at most, in perchlorates, where our DFT code's match a calculation with all the electrons."}, "notes": ["A Bader charge is not an oxidation state: in a salt it's usually smaller, and in an alloy it also counts how the atoms share the space.", "Our own script averages the atoms' charges, and gives any maximum of the density on a bond between two like atoms of a non-metal or metalloid to those atoms.", "Electrons between the atoms, as in an electride, count as an atom's unless the density has a maximum there.", "The values leave out spin–orbit coupling."], "values": {"mean_charges_e": {"Ta": 1.85, "Pd": -0.06, "Pt": -0.45}, "mean_basin_volumes_Å3": {"Ta": 11.7, "Pd": 14.2, "Pt": 16.7}}, "structure": {"cell": {"a": 9.008, "b": 3.889, "c": 5.597, "beta": 109.03}, "sites": [["Ta", "2a", 0, 0, 0], ["Pd", "2c", 0, 0, 0.5], ["Pt", "4i", 0.3349, 0, 0.1676], ["Pt", "4i", 0.3413, 0, 0.6756]], "relaxed_in": "r²SCAN", "starting_structure": "a calculated one from the Alexandria database"}, "ground_state": {"method": "r²SCAN", "program": "our DFT code", "energy_above_hull_meV_per_atom": 15, "magnetic_order": "none"}, "run_times": {"this_property": ["Our DFT code, r²SCAN single point with Bader charges (6 atoms, 972 k-points): 33 s on 4 vCPUs (AMD EPYC)."]}}